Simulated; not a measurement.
{"fragment": "CH3CH(CH3)NH", "formula": "C3H8N", "face": "NiSi(010)", "about": "Part of a network of reactions for the thermal atomic layer deposition of NiSi on itself. The slab was cut from the crystal at rev-vdW-DF2's lattice (a = 5.156, b = 3.364, c = 5.600 Å), and is 6.7 Å thick, with its lowest 40% of atoms held and Ni and Si outermost. In rev-vdW-DF2 its surface energy is 16% above that of the lowest face that was tried, (111), at chemical potentials midway between those of the film's equilibria with its two neighbouring solids. In rev-vdW-DF2's tests of this slab with Cl, CO and an adatom, a finer k-mesh than the energies' moved an energy of adsorption by up to 0.01 eV (0.9%), a wider cell (where the site was the same) by 0.05 eV (3.9%), and more held layers by 0.03 eV (2.3%), where the percentages are of those energies' mean size. Large adsorbates in the wide cell also shift the top atoms sideways, by up to 0.5 Å, which those tests don't cover. ", "method": "Plane-wave PAW DFT. rev-vdW-DF2 made the structures and vibrations, from starts that learned potentials proposed, and r²SCAN+rVV10, optB88-vdW and RPBE are single points on those structures. optB88-vdW is close kin to rev-vdW-DF2, so their agreement shows little, and RPBE has no dispersion, so it binds large fragments too weakly. A star marks what is adsorbed. Each fragment is alone in its cell on a clean face, where a film that grows is crowded and rough. Energies are electronic, with no zero-point energy unless they say so. The slab is Ni40Si40, with its lowest 32 atoms held, in a cell of 1.16 nm² by 25 Å, with a dipole correction. Its k-mesh is 2×2 shifted for structures and 3×3 shifted for energies, which are extrapolated from a Gaussian smearing of 0.2 eV. Each energy had a search for lower electronic states. rev-vdW-DF2's also tested for a magnet, and the other methods have spin only where it found one. Free molecules and solids were relaxed in rev-vdW-DF2 too, in cells and meshes of their own, and each method has one cutoff for them and the slab. Atoms count as bonded within 1.22 times the sum of their covalent radii plus 0.1 Å, and hollows of different stacking aren't told apart. Wavenumbers are with the slab held still, so by the reduced mass the stretch of a bond to one of its atoms is too low, by up to about half where that atom is much the lighter.", "search": "The learned potential PET-MAD relaxed 112 starts, which were made by docking it at random sites. It then tried 64 changes to the lowest. Another learned potential relaxed 144 more starts. DFT relaxed 5 of the proposed structures.", "known_errors": ["Against 9 binding energies of H, O and small molecules on Ru, Rh and Ir, derived from measurements, the mean absolute error was 0.33 eV (29% of the mean size) in rev-vdW-DF2, 0.49 (43%) in r²SCAN+rVV10, 0.33 (29%) in optB88-vdW and 0.29 (25%) in RPBE. In rev-vdW-DF2, all of them were too strong. RPBE's error is mostly that of NH₃ and two alkanes, which it binds too weakly or not at all. In rev-vdW-DF2, 7 differences between them of over 0.2 eV (0.61 on average) were 25% off, and 100% had the right sign. So rev-vdW-DF2 missed our pass mark (0.2 eV and 25%, with differences under 50% off and 85% right in sign). Trends between faces are barely tested. No measured case had a halogen, a precursor or a large ligand, or was on Mo or a compound.", "A random 75 early fragments were searched again, about three times as hard and from another seed. In rev-vdW-DF2 that found a state over 0.1 eV lower (3% of a mean formation energy) in 6 of them, by at most 0.8 eV. The larger ones among them had had about 50 to 65 starts on PET-MAD, where later ones have 112."], "first_starts_that_became_something_else_on_PET-MAD": {"CH3C(CH3)NH* + H*": 5}, "formation_energy_eV": {"reaction": "3 CH4(g) + NH3(g) → CH3CH(CH3)NH* + 3.5 H2(g)", "rev-vdW-DF2": 0.68, "r²SCAN+rVV10": 0.79, "optB88-vdW": 0.62, "RPBE": 2.1, "range": "1.48 eV, 141% of their mean size (0.17 eV without RPBE)", "signs": "agree"}, "in_rev-vdW-DF2": {"bonded": "N to 2 Si", "bonds_to_the_slab_Å": {"N11–Si(s)": [1.95, 1.99]}, "own_bonds_Å": {"C1–C5": 1.52, "C5–C7": 1.52, "C5–N11": 1.5}, "bader_charge_e": -0.75, "bader_charges_e": {"C1": 0.01, "C5": 0.29, "C7": 0.01, "N11": -1.48}, "work_function_eV": {"clean": 5.01, "with_it": 4.22}, "largest_move_of_a_slab_atom_Å": 0.26, "wavenumbers_cm-1": "53 71 85 198 212 231 239 320 397 532 554 806 901 904 919 937 1048 1123 1136 1236 1294 1328 1352 1371 1420 1430 1442 1447 2831 2922 2927 2986 2991 3012 3017 3218", "poses_and_their_eV_above_it_on_the_structures_mesh": [["N to 2 Si", 0.0], ["N to 2 Si", 0.07], ["N to 1 Si", 0.33]], "structure_Å": "C1 0.00 0.00 3.31; H2 0.79 0.61 3.77; H3 -0.66 0.66 2.74; H4 -0.59 -0.45 4.12; C5 0.60 -1.09 2.44; H6 -0.22 -1.66 1.95; C7 1.50 -2.04 3.21; H8 2.36 -1.51 3.65; H9 0.93 -2.52 4.02; H10 1.90 -2.84 2.55; N11 1.37 -0.48 1.29; H12 2.11 0.13 1.69; Si(s) 2.40 -1.59 0.01; Si(s) 0.41 0.61 -0.01"}, "run_times": ["a search for a fragment's poses with the learned potential PET-MAD (92 atoms): 559 s on 16 vCPUs (AMD EPYC).", "relaxations with a learned potential, and not DFT (92 atoms): 27 s on one shared H100.", "rev-vdW-DF2 relaxation of a slab, 6 runs (80 to 92 atoms): 40 to 614 s each on 16 vCPUs (AMD EPYC, Intel Xeon).", "rev-vdW-DF2 single point on a slab, with a search for lower electronic states, 3 runs (80 to 92 atoms): 38 to 545 s each on 16 vCPUs (AMD EPYC, Intel Xeon).", "r²SCAN+rVV10 single point on a slab, with a search for lower electronic states, 2 runs (80 to 92 atoms): 477 to 547 s each on 16 vCPUs (Intel Xeon).", "optB88-vdW single point on a slab, with a search for lower electronic states, 2 runs (80 to 92 atoms): 35 to 68 s each on 16 vCPUs (AMD EPYC, Intel Xeon).", "RPBE single point on a slab, with a search for lower electronic states, 2 runs (80 to 92 atoms): 28 to 50 s each on 16 vCPUs (AMD EPYC, Intel Xeon).", "rev-vdW-DF2 force constants of an adsorbate by finite differences in the DFT code, 2 runs (92 atoms): 1,114 to 1,147 s each on 16 vCPUs (Intel Xeon)."]}